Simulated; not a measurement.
{"formula": "AgInS2", "space_group": "I-42d", "property": "an insulator's band gap by Slater's half-occupation idea, a semilocal stand-in for GW", "method": {"name": "the DFT-1/2 method, starting from the crystal as relaxed in r²SCAN", "program": "VASP 6.6.1; Quantum ESPRESSO 7.5 for the free atoms' tabulated potentials", "run_in": "PBEsol-1/2", "in_general": "Ferreira, Marques and Teles's method (2008) adds to PBEsol the change in an atom's potential on losing half an electron, cut off to give the widest gap. It is self-consistent, without spin–orbit coupling. Against Tran and Blaha's measured gaps (2017), ours average 0.3 eV too wide for 32 semiconductors (at worst 1.0), and too narrow for five wide-gap oxides (0.5), seven wide-gap halides (1.0), and copper(I) oxide and halides (0.9). Quantum ESPRESSO's atomic code gives that change in the potential, and VASP the levels. Our own scripts trim the change, add it to the PAW data, choose the shells and radii, and find the band edges.", "caveats": ["Its base functional and its rule for d shells were kept here partly because the alternatives overshot measured gaps further, and this crystal may have been among those compared."]}, "values": {"band_gap_in_PBEsol-1/2_in_eV": 1.77, "excess_of_the_least_direct_gap_over_the_band_gap_in_PBEsol-1/2_in_eV": 0}, "structure": {"cell": {"a": 5.897, "c": 11.328}, "sites": [["Ag", "4a", 0, 0, 0], ["In", "4b", 0, 0, 0.5], ["S", "8d", 0.2618, 0.25, 0.125]], "relaxed_in": "r²SCAN", "starting_structure": "a measured one from the Crystallography Open Database"}, "notes_on_the_results": {"notes": ["Band gap in PBEsol-1/2, by VASP, on the structure that r²SCAN gave: 1.77 eV, direct, at Γ.", "In plain PBEsol, the valence top's projection on the atoms' orbitals is 54% S p and 41% Ag d. Half an electron was taken from each of S 3p and Ag 4d.", "The radii were scanned on a coarser k-mesh, where plain PBEsol gives a gap of 0.30 eV. With S 3p's potential cut off at 1.64, 1.92 and 2.25 Å, the gap is 1.63, 1.77 and 1.63 eV, against 0.70 without it, so 1.92 Å was taken. With Ag 4d's potential cut off at 1.16, 1.35 and 1.58 Å, the gap is 1.72, 1.77 and 1.72 eV, against 0.96 without it, so 1.36 Å was taken, at the peak of a curve through those.", "With the correction, the projection is 55% S p and 40% Ag d at the valence top, and 46% In s, 33% S s and 12% S p at the conduction bottom.", "Band gap in r²SCAN itself, by our DFT code in the ground state: 0.82 eV, direct, at Γ."]}, "run_times": {"this_calculation": ["VASP, PBEsol-1/2 ground state and band-edge search, with the coarser runs that choose the correction (8 atoms, 5×5×5 k-mesh): 7.2 min on 16 vCPUs (AMD EPYC)."]}}